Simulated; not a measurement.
{"formula": "NiSe", "space_group": "P6_3/mmc", "property": "effective masses", "method": {"name": "r²SCAN without spin–orbit coupling or phonons, as the bare bands' conductivity masses, averaged over each edge's carriers at 300 K", "program": "The DFT code and BoltzTraP2 26.3.1", "known_error": "We have no test on magnets, whose masses depend strongly on the functional."}, "notes": ["A carrier's mass is the harmonic mean over directions.", "The distance to the next band is the least at one k-point, among the states within 0.1 eV of the edge.", "The moments are held in their order, which a real crystal may have lost at 300 K. Another order, even of nearly the same energy, can halve or double a heavy mass.", "Coordinates of k are in the reciprocal axes of the conventional cell.", "The remaining notes are on the crystal's structure and ground state.", "r²SCAN's large moments can open a gap in a chalcogenide or pnictide of Fe, Co or Ni that is really a metal, as FeSe is, though a real gap may also be over twice as wide.", "r²SCAN can choose the wrong magnetic order, or give one to a crystal that really has none."], "caution": "Some of these results are doubtful; see the notes after them.", "values": {"electron_mass_mₑ": 0.54, "electron_masses_by_direction_mₑ": {"in the ab plane": 0.49, "along c": 0.66}, "electron_density_of_states_mass_mₑ": 1.8, "effective_density_of_conduction_states_at_300_K_per_cm3": 6.2e+19, "conduction_bottom_at": "near k = (0.25, 0, 0.39)", "distance_to_the_next_conduction_band_of_its_spin_eV": 0.43, "hole_mass_mₑ": 0.51, "hole_masses_by_direction_mₑ": {"in the ab plane": 0.85, "along c": 0.29}, "hole_density_of_states_mass_mₑ": 3.3, "effective_density_of_valence_states_at_300_K_per_cm3": 1.5e+20, "valence_top_at": "near k = (0.09, 0.06, 0.01)", "distance_to_the_next_valence_band_of_its_spin_eV": 0.0}, "structure": {"cell": {"a": 3.681, "c": 5.503}, "sites": [["Ni", "2a", 0, 0, 0], ["Se", "2c", "1/3", "2/3", 0.25]], "relaxed_in": "r²SCAN", "starting_structure": "a measured one from the Crystallography Open Database"}, "ground_state": {"method": "r²SCAN", "program": "dft", "energy_above_hull_meV_per_atom": 0, "magnetic_order": "antiferromagnetic"}, "notes_on_the_results": {"notes": ["HSE06 puts the valence top at Γ, so the holes' masses may differ from these.", "The gap of these bands, 0.22 eV, is well under HSE06's, 1.16, but HSE06 can overstate the gaps of such compounds, so either may be the nearer.", "The real crystal may be a metal, without these band edges."]}, "run_times": {"this_property": ["r²SCAN single point with band energies, 6 runs (4 atoms, 700 k-points, spin-polarised): from 24 s (bands at 2 k-points) to 41 s (bands at 320 k-points) on 4 vCPUs (Intel Xeon), summing to 3.5 min.", "BoltzTraP2, band interpolation and Boltzmann transport (4 atoms, 8 bands, 588 irreducible k-points): 20 s on 4 vCPUs (AMD EPYC).", "Together these used 15 vCPU-minutes."]}}